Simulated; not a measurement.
{"property": "capture of carriers at a defect's level", "host": "α-Al₂O₃", "formula": "Al2O3", "space_group": "R-3c", "defect": "C on a site of Al next to La on a site of Al", "symbol": "C_Al–La_Al", "level": "(+1/0)", "method": "Every value is calculated by DFT, and not measured, in our plane-wave PAW DFT code. Each is under its method's name: the screened hybrid HSE06; DD-r²SCAN, which is r²SCAN with a share of 1/ε∞ = 0.322 of unscreened exact exchange; the middle-range hybrid HISS; or plain r²SCAN, whose gap is too narrow. The cell has 190 sites, on r²SCAN's lattice, with one mean-value k-point and smooth cutoffs centred on 510 eV (HSE06 and HISS) and 540 eV (DD-r²SCAN and r²SCAN). Each charge's start came from a search of many sites, shapes and spins in r²SCAN and HSE06, on an earlier build. HSE06 relaxed those starts. To find two states that a downhill path joins, one charge's structure is then given the other charge and relaxed. Each method relaxed both states at those spins, and followed each along the line through the minima, with closed shells kept unpolarised. Lower electronic states were searched for at both minima's structures, and not at the other points. The points take a looser SCF tolerance than the default, which moved a test's energy by under 0.2 meV. Where the carrier leaves its orbital on the defect, the difference of the two curves is extended as a straight line. Levels have Kumagai and Oba's correction (Phys. Rev. B 89, 195205), and count from that method's own band edges. The ions beyond the cell are added, as a second vibration that a point charge displaces, to the relaxation energies, Huang–Rhys factors, light, barriers and cross-sections. Cross-sections follow Alkauskas, Yan and Van de Walle (Phys. Rev. B 90, 075202), on each method's anharmonic curves. All take HSE06's electron–phonon coupling with the bands within 26 meV of the edge, uncorrected for the cell's charge, and a point charge's Sommerfeld factor at HSE06's harmonic mean mass. That analysis is by our own code. There is no spin–orbit coupling, dispersion term, vibrational entropy or narrowing of the gap by vibrations.", "lab_check": {"result": "This kind missed most of the marks that were set before it was compared with measurements. Only its levels passed. The figures are HSE06's, mostly for Si, Ge and GaN, and no gate oxide or silicon nitride was checked.", "levels": "Passed in HSE06 and DD-r²SCAN, and missed in the other two. 55 of 57 were found, and missed by 0.13 eV on average (10% of the gap), and by up to 0.67. DD-r²SCAN's missed by 0.13, HISS's by 0.18 and r²SCAN's by 0.28. Differences within a host missed by 0.14 eV, which is 90% of their mean size, though those over 0.2 eV had the right sign in 93% of pairs. The only three in oxides (Ga₂O₃ and ZnO) were all about 0.4 eV too shallow (34 to 71% of their depth). HSE06's gaps of GaN and AlN are 8% too narrow, and the other hybrids' 5 to 16% too wide. Oxides' gaps may be further off.", "relaxation_energies": "Missed. 20 were too large by 0.17 eV on average (53% of the measured mean), as an offset and not a factor, and the other hybrids' were larger still. In GaN about 0.07 eV of that comes from how the measured ones are defined. Changes within a host were good to 28%, and those over 0.1 eV had the right sign in 96% of pairs. Ten phonon energies were 37% too low, largely as they leave out the ions beyond the cell.", "light": "Missed. All 16 energies were too low, by 0.45 eV on average (17%; DD-r²SCAN's missed by 12% and HISS's by 11%) and by up to 1.3 in ZnO, though changes over 0.2 eV within a host all had the right sign. Ten widths in GaN were within 11% on average, but their order was unreliable.", "cross_sections": "Missed badly. 30 of 44 got a value. The 16 that release under three times their relaxation energy were off by a median factor of 10, and by up to 10⁵. The other 14 were off by a median factor of about 6,000, and by up to 10¹⁰ or more, nearly all too low, as were all 7 at attractive centres.", "barriers": "Missed. The cross-sections' own had a value for only 11, which missed by 0.02 eV on average, or as much as their size. Of the 16 classical barriers on the curves, 8 were under 0.1 eV, and the rest were 0.12 to 2.3 eV. So a high barrier or a small cross-section here doesn't show that the real capture is slow."}, "known_error": "A random sample, of 69 levels of 25 defects, was repeated in HSE06 in a cell about twice as large, at one k-point. In gaps over 2 eV the levels moved by 0.3% of the gap on average, the relaxation energies by 1.5% of their mean and the barriers by 5% of theirs. In narrower gaps those were 1.3%, 7% and 27%, the last mostly in a few cases. Cross-sections typically moved under twofold, but at worst by over 10⁵ (in Ge). By the later, fuller set of those repeats, about one in nine distances between the minima, and one in seven Huang–Rhys factors, moved by 10% or more. Searching 26 crossings in all coordinates changed their barriers by about 20% of their mean, and lowered 5 by over 0.1 eV. In a small cell, VASP's HSE06 repeated 172 sums of the two relaxation energies to 0.3% of their mean in the wider gaps, and to 0.5% in the narrower. In one more it ended in another electronic state, and was 55% higher. A barrier that rests on an extended curve is rough. Searching 61 defects again, with three times the random moves, found a lower state at 7 of their 183 stable charges (4%).", "definitions": "Q is the mass-weighted distance along the straight line from the higher charge's minimum (x = 0) to the lower's (x = 1). A charge's relaxation energy is its energy at the other's structure above its own minimum. Its phonon energy is from the cell's curvature along Q about that minimum, and its Huang–Rhys factor counts the phonons in its relaxation. A barrier on the curves is the least classical energy at which the two states meet, with the carrier at its band's edge. Tunnelling or a crossing off the line can make a real activation energy far lower, and a repulsive centre's field adds to it. Marcus's is (released − λ)²/4λ, for the mean relaxation energy λ, where the two are within twofold. A capture is inverted if it releases more than the final charge's relaxation energy. Light's energies are vertical ones, between the level and that band's edge. They're given where they lie in the gap and both charges keep the carrier on the defect, and don't show that it glows. A width is at half height, for a Gaussian. It takes one vibration along the line for all those in the cell, and so is narrower than they would give wherever soft and stiff ones both take part. A cross-section is for direct capture by many phonons alone, into one final structure, and is the coefficient over √(3kT/m), with the density-of-states mass. It leaves out capture through excited or hydrogen-like states, other vibrations, Auger capture and light, so a real one can be far larger. The carrier is taken to be in its band, though many oxides trap holes by themselves. A host's atom between the sites, with an empty site beside it, has sometimes just swung aside by about 1 Å, with its bonds whole. A small v is a vacancy.", "notes_with_values_in_HSE06_unless_they_name_another_method": ["Some of these results are doubtful; see the notes after them."], "band_gap_eV": {"HSE06": 8.11, "DD-r²SCAN": 10.15, "HISS": 9.45, "r²SCAN": 7.15}, "level_above_valence_band_eV": {"HSE06": 4.79, "DD-r²SCAN": 5.71, "HISS": 5.36, "r²SCAN": 3.84}, "distance_between_the_minima_u½Å": {"HSE06": 1.97, "DD-r²SCAN": 1.94, "HISS": 1.96, "r²SCAN": 1.89}, "longest_move_of_an_atom_Å": {"HSE06": 0.19, "DD-r²SCAN": 0.19, "HISS": 0.18, "r²SCAN": 0.2}, "part_of_each_relaxation_energy_from_ions_beyond_the_cell_eV": 0.39, "states": [{"charge": 1, "net_spin_μB": 0, "structure_in_HSE06": "One C lies 0.93 Å from a 6-fold site of Al, with 3 O at 1.28 to 1.29 Å. One La lies 0.53 Å from a 6-fold site of Al, with 10 O at 2.07 to 3.04 Å. Those two atoms are 3.26 Å apart.", "relaxation_energy_eV": {"HSE06": 2.2, "DD-r²SCAN": 2.4, "HISS": 2.35, "r²SCAN": 2.1}, "phonon_energy_meV": {"HSE06": 64, "DD-r²SCAN": 68, "HISS": 67, "r²SCAN": 66}, "Huang_Rhys_factor": {"HSE06": 32.0, "DD-r²SCAN": 33.0, "HISS": 33.0, "r²SCAN": 29.0}}, {"charge": 0, "net_spin_μB": 1, "structure_in_HSE06": "One La lies 0.50 Å from a 6-fold site of Al, with 9 O at 2.06 to 3.01 Å and 1 C at 3.03 Å. Those two atoms are 3.03 Å apart.", "relaxation_energy_eV": {"HSE06": 1.82, "DD-r²SCAN": 1.99, "HISS": 1.94, "r²SCAN": 1.82}, "phonon_energy_meV": {"HSE06": 61, "DD-r²SCAN": 65, "HISS": 63, "r²SCAN": 63}, "Huang_Rhys_factor": {"HSE06": 27.0, "DD-r²SCAN": 28.0, "HISS": 28.0, "r²SCAN": 26.0}}], "electron_capture": {"reaction": "C_Al–La_Al(+1) + e⁻ → C_Al–La_Al(0)", "centre": "attractive", "energy_released_eV": {"HSE06": 3.33, "DD-r²SCAN": 4.44, "HISS": 4.08, "r²SCAN": 3.31}, "Marcus's_barrier_eV": {"HSE06": 0.22, "DD-r²SCAN": 0.57, "HISS": 0.44, "r²SCAN": 0.23}, "emitted_light_eV": {"HSE06": 1.51, "DD-r²SCAN": 2.45, "HISS": 2.15, "r²SCAN": 1.49}, "its_width_at_0_K_eV": {"HSE06": 0.71, "DD-r²SCAN": 0.75, "HISS": 0.74, "r²SCAN": 0.72}, "absorbed_light_that_frees_the_carrier_eV": {"HSE06": 5.53, "DD-r²SCAN": 6.84, "HISS": 6.44, "r²SCAN": 5.41}, "doubts_on_the_cross_section": "An attractive centre often captures much faster through its hydrogen-like states.", "direct_multiphonon_cross_section_at_300_K_cm²": {"HSE06": 3.6e-17, "DD-r²SCAN": 3.3e-22, "HISS": 2.5e-20, "r²SCAN": 4.8e-17}, "its_range_among_the_hybrids_in_decades": 5.0, "in_HSE06": {"coupling_eV_per_u½Å": 0.096, "coupling_taken_at": "C_Al–La_Al(0)", "Sommerfeld_factor_at_300_K": 10.0, "coefficient_at_300_K_cm³_per_s": 6.7e-10, "cross_section_cm²": {"150 K": 4.8e-17, "450 K": 5e-17}, "its_activation_energy_near_300_K_eV": 0.01}}, "hole_capture": {"reaction": "C_Al–La_Al(0) + h⁺ → C_Al–La_Al(+1)", "centre": "neutral", "energy_released_eV": {"HSE06": 4.79, "DD-r²SCAN": 5.71, "HISS": 5.36, "r²SCAN": 3.84}, "Marcus's_barrier_eV": {"HSE06": 0.96, "DD-r²SCAN": 1.41, "HISS": 1.2, "r²SCAN": 0.45}, "emitted_light_eV": {"HSE06": 2.58, "DD-r²SCAN": 3.31, "HISS": 3.01, "r²SCAN": 1.74}, "its_width_at_0_K_eV": {"HSE06": 0.9, "DD-r²SCAN": 0.96, "HISS": 0.95, "r²SCAN": 0.85}, "absorbed_light_that_frees_the_carrier_eV": {"HSE06": 6.6, "DD-r²SCAN": 7.7, "HISS": 7.3, "r²SCAN": 5.66}, "doubts_on_the_cross_section": "With the coupling at C_Al–La_Al(0) instead, HSE06 gives under 1e-24 cm².", "direct_multiphonon_cross_section_at_300_K_cm²": {"HSE06": 3.8e-23, "DD-r²SCAN": "under 1e-24", "HISS": 1.6e-24, "r²SCAN": 7.7e-20}, "in_HSE06": {"coupling_eV_per_u½Å": 0.0085, "coupling_taken_at": "C_Al–La_Al(+1)", "Sommerfeld_factor_at_300_K": 1.0, "coefficient_at_300_K_cm³_per_s": 3.1e-16, "cross_section_cm²": {"150 K": 1.8e-23, "450 K": 1.7e-22}, "its_activation_energy_near_300_K_eV": 0.07}}, "agreement_between_methods": {"the_level_lies": {"in the gap's upper half": "HSE06, DD-r²SCAN, HISS and r²SCAN"}, "the_lower_barrier_on_the_curves_is": {"the electron's": "HSE06", "the hole's": "DD-r²SCAN, HISS and r²SCAN"}, "the_electron's_capture_is": {"inverted": "HSE06, DD-r²SCAN, HISS and r²SCAN"}, "the_hole's_capture_is": {"inverted": "HSE06, DD-r²SCAN, HISS and r²SCAN"}, "range_of_λ_among_the_hybrids_as_percent_of_its_mean": 9}, "atoms_in_HSE06": {"orbital_that_takes_the_carrier": "By Löwdin's projections at x = 0.5 and one k-point, which can make like atoms differ, it has 59% on C1 (mostly p), 11% on O1 (mostly p), 9% on O2 (mostly p) and 8% on O3 (mostly p), and 1% on the half of the atoms that is furthest from the defect.", "bonds_and_near_distances_that_change_most_Å_from_+1_to_0": ["C1–La1 3.262 → 3.034", "Al4–O1 2.270 → 2.097", "Al1–O3 2.252 → 2.110", "Al2–O3 2.300 → 2.172", "Al3–O2 2.349 → 2.230", "O7–La1 2.984 → 3.097"], "columns": "atom | place at x = 0, in Å from the defect's middle | move to x = 1, in Å | moments at x = 0 and 1, in μB | Bader charges likewise", "nearest_atoms": ["C1 | 0.01 -1.32 0.96 | 0.02 0.03 -0.19 | 0.00 0.56 | 2.40 1.66", "La1 | -0.01 1.32 -0.96 | 0.01 -0.07 0.07 | 0.00 0.02 | 2.12 2.13", "O2 | -1.28 -1.32 1.00 | -0.06 -0.03 0.01 | 0.00 0.09 | -1.42 -1.44", "O3 | 0.67 -2.43 0.94 | 0.10 -0.03 0.03 | 0.00 0.08 | -1.42 -1.45", "O4 | -1.03 -0.43 -1.38 | -0.03 0.00 -0.06 | 0.00 0.02 | -1.56 -1.56", "O7 | 0.75 2.92 -3.36 | 0.00 0.01 -0.02 | 0.00 0.00 | -1.71 -1.72", "Al1 | 2.48 -2.65 2.26 | -0.04 0.01 -0.02 | 0.00 0.01 | 2.58 2.58", "Al2 | 2.41 -2.57 -0.56 | -0.06 0.01 0.04 | 0.00 0.01 | 2.59 2.59", "Al3 | -2.30 -2.72 -0.59 | 0.04 0.06 0.04 | 0.00 0.01 | 2.59 2.59", "Al4 | -0.03 1.57 2.25 | 0.02 -0.05 -0.01 | 0.00 0.01 | 2.58 2.59"]}, "curves_in_HSE06": {"columns": "x | Q in u½Å | the cell's energy in eV above its own minimum, of C_Al–La_Al(+1) | of C_Al–La_Al(0). Brackets mark a point that the curve leaves out, as one charge's electrons are changing their state there or before it, and a dash one that wasn't obtained.", "points": ["-1.17 | -2.31 | 2.594 | 5.156", "-0.86 | -1.69 | 1.396 | 3.922", "-0.56 | -1.10 | 0.599 | 2.943", "-0.27 | -0.54 | 0.142 | 2.118", "0.00 | 0.00 | 0.000 | 1.421", "0.25 | 0.49 | 0.119 | 0.858", "0.50 | 0.99 | 0.472 | 0.404", "0.75 | 1.48 | 1.043 | 0.105", "1.00 | 1.97 | 1.807 | 0.000", "1.29 | 2.54 | 2.891 | 0.149", "1.58 | 3.12 | 4.130 | 0.599", "1.89 | 3.72 | 5.553 | 1.389", "2.23 | 4.39 | (7.192) | 2.577"]}, "host_crystal": {"primitive_cell_Å": ["-4.7596 0.0000 0.0000", "2.3798 -4.1219 0.0000", "-2.3798 1.3740 4.3321"], "supercell_matrix": [[-2, -3, -1], [0, 2, -1], [3, 0, -1]], "nearest_image_Å": 12.7, "means_over_directions_in_r²SCAN": {"optical_permittivity": 3.1, "static_permittivity": 10.1, "mean_longitudinal_optical_phonon_meV": 108}, "masses_of_one_band_and_valley_in_HSE06": {"electron": {"density_of_states": 0.38, "harmonic_mean": 0.38}, "hole": {"density_of_states": 2.1, "harmonic_mean": 0.9}}}, "notes_on_the_results": {"notes_with_values_in_HSE06_unless_they_name_another_method": ["This C_Al–La_Al(0) lies 0.27 eV above the lowest that was found at that charge, and so is metastable. The level between the two charges' lowest states is at 4.51 eV from the valence band's edge."]}, "run_times": ["HSE06 relaxation and search for lower electronic states in our DFT code, 4 runs (190 atoms): 18 to 27 s each on one H100.", "HSE06 in our DFT code: both charges' relaxations, the points of both curves, and the searches for lower electronic states (190 atoms): 148 s on one H100.", "HSE06 relaxation of the perfect supercell, and band edges in the primitive cell, in our DFT code (190 atoms): 22 s on one H200.", "HSE06 electron–phonon couplings with the band edges in our DFT code (190 atoms): 102 s on one H100.", "DD-r²SCAN in our DFT code: both charges' relaxations, the points of both curves, and the searches for lower electronic states (190 atoms): 207 s on one H100.", "DD-r²SCAN relaxation of the perfect supercell, and band edges in the primitive cell, in our DFT code (190 atoms): 14 s on one H200.", "HISS in our DFT code: both charges' relaxations, the points of both curves, and the searches for lower electronic states (190 atoms): 199 s on one H100.", "HISS relaxation of the perfect supercell, and band edges in the primitive cell, in our DFT code (190 atoms): 28 s on one H200.", "r²SCAN in our DFT code: both charges' relaxations, the points of both curves, and the searches for lower electronic states (190 atoms): 683 s on 32 vCPUs (AMD EPYC 9755).", "r²SCAN relaxation of the perfect supercell, and band edges in the primitive cell, in our DFT code (190 atoms): 12 s on 32 vCPUs (AMD EPYC)."]}